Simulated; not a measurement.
{"formula": "Sr4Zn6F19", "space_group": "I23", "property": "Bader charges", "method": {"name": "r²SCAN, with Bader's analysis of the density", "program": "our DFT code", "known_error": "In our tests on over 100 crystals, our DFT code's and VASP's mean charges of an element differed by 0.01 e in the median, and by about 0.3 e at most, in perchlorates, where our DFT code's match a calculation with all the electrons."}, "notes": ["Sites are numbered by element in the order of the structure's list, and are given only where an element's atoms differ by 0.05 e or more.", "A Bader charge is not an oxidation state: in a salt it's usually smaller, and in an alloy it also counts how the atoms share the space.", "Our own script averages the atoms' charges, and gives any maximum of the density on a bond between two like atoms of a non-metal or metalloid to those atoms.", "Electrons between the atoms, as in an electride, count as an atom's unless the density has a maximum there."], "caution": "The crystal's structure or ground state is in some doubt; see the notes after the results.", "values": {"mean_charges_e": {"Sr": 1.74, "Zn": 1.42, "F": -0.82}, "charges_of_unlike_sites_e": {"F1": -0.88, "F2": -0.82, "F3": -0.81}, "mean_basin_volumes_Å3": {"Sr": 16.5, "Zn": 9.1, "F": 13.5}}, "structure": {"cell": {"a": 9.11}, "sites": [["Sr", "8c", 0.1629, 0.1629, 0.1629], ["Zn", "12e", 0.166, 0.5, 0], ["F", "2a", 0, 0, 0], ["F", "12d", 0.341, 0, 0], ["F", "24f", 0.0535, 0.2866, 0.6856]], "relaxed_in": "r²SCAN", "starting_structure": "a calculated one from the Alexandria database"}, "ground_state": {"method": "r²SCAN", "program": "our DFT code", "energy_above_hull_meV_per_atom": 84, "magnetic_order": "none"}, "notes_on_the_results": {"notes": ["The remaining notes are on the crystal's structure and ground state.", "The ground state's Fermi level lies about 1.0 eV above a gap of about 5.1 eV, with 1 electron between them for every 29 atoms.", "In our runs, under 1% of the halogen-rich crystals that began from a measured structure were metals without moments. So the real crystal may distort, split its valences or take moments, and have a gap, though HSE06 seldom opened one in such a metal's own structure."]}, "run_times": {"this_property": ["Our DFT code, r²SCAN single point with Bader charges (29 atoms, 256 k-points): 16 s on 16 vCPUs (AMD EPYC)."]}}